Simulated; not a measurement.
{"formula": "Al2SbAs", "space_group": "P-4m2", "property": "point defect", "of": {"defect": "interstitial Sb"}, "method": {"name": "HSE06 supercell at one k-point, with the atoms relaxed from where r²SCAN+rVV10 left them after a search in PBEsol, and corrected for its size, with r²SCAN+rVV10's changes of energy in a larger supercell of 96 atoms", "program": "VASP 6.6.1, with our DFT code for the band gap and the permittivities, and pydefect 0.10.1 for the correction", "known_error": "This sort of defect wasn't checked systematically, but donors' levels deeper than 0.1 eV were 0.3 eV from measured ones on average, and anion vacancies' 0.5 eV; those tests had no larger supercell and no relaxation in the hybrid."}, "notes": ["Charges from +3 to −3 were calculated, in a supercell of 48 atoms whose images lie 11.1 Å apart. There, at one mean-value k-point, away from Γ, VASP relaxed 50 defect structures with PBEsol, and then, with r²SCAN+rVV10, the best at each charge that the defect held. A relaxation stops, often at its first step in the second functional, once it is predicted to gain under 4 meV more in the first or 8 meV in the second, and that gain is counted. One that runs out of steps may have up to 50 meV left. The size correction (after Kumagai and Oba) uses a static permittivity of 11.0 to 11.2 by axis.", "The remaining notes are on the crystal's structure and ground state.", "Without spin–orbit coupling, a narrow gap in r²SCAN+rVV10 of a compound of Sb, Te, Hg or Tl can be too wide as well as too narrow.", "With spin–orbit coupling a gap in r²SCAN+rVV10 is usually too narrow, so it needn't be nearer the real one than the gap without."], "caution": "Some of these results are doubtful; see the notes after them.", "structure": {"cell": {"a": 4.177, "c": 5.92}, "sites": [["Al", "2g", 0, 0.5, 0.2692], ["Sb", "1a", 0, 0, 0], ["As", "1c", 0.5, 0.5, 0.5]], "relaxed_in": "r²SCAN+rVV10", "starting_structure": "an ordered model of a disordered alloy, made by putting other elements into a structure from the Materials Project or the Crystallography Open Database and relaxing it with the learned potential PET-OMat"}, "values": {"host_band_gap_eV": 1.38, "stable_charges": [3, 1, 0, -1], "further_charges_may_be_stable": true, "transition_levels": [{"charges": "+3/+1", "above_valence_band_eV": 0.27, "below_conduction_band_eV": 1.11}, {"charges": "+1/0", "above_valence_band_eV": 0.71, "below_conduction_band_eV": 0.67}, {"charges": "0/-1", "above_valence_band_eV": 1.09, "below_conduction_band_eV": 0.29}], "capture_of_a_carrier": {"charge_before": 0, "captures": "hole", "zero_phonon_line_eV": 0.71, "relaxation_energy_eV": 0.49, "mean_phonon_energy_meV": null, "huang_rhys_factor": null, "classical_barrier_to_nonradiative_capture_eV": null, "emission_peak_if_radiative_eV": null, "emission_width_at_300_K_eV": null}}, "ground_state": {"method": "r²SCAN+rVV10", "program": "our DFT code", "energy_above_hull_meV_per_atom": 37, "magnetic_order": "none"}, "repeats": [{"of": "the study of a defect in HSE06", "report": ["Where the record gives no value, any figure that this repeat has for it isn't a value either.", "Our DFT code repeated one HSE06 run for each charge that counts (but not −3 and −2, far from stable in VASP), on the structure that was picked from VASP's runs, with its own PAW files. Counting from the valence-band top, it has (+3/+1) at 0.25 eV (0.27 eV); (+1/0) at 0.68 eV (0.71 eV); (0/−1) at 1.06 eV (1.09 eV). The defect's emission peaks at 0.20 eV (0.22 eV). The band is 0.37 eV wide (0.38 eV) at 300 K, but that keeps the phonons' energy from VASP's forces. The light is that of the transition that was picked from VASP's levels, and its relaxation is 0.47 eV (0.49 eV). VASP's values are in brackets. The relaxations, the gap, the step from the supercell's k-point to the true valence-band top and the permittivity weren't repeated. Our DFT code's orbitals weren't examined, so VASP's runs decide which states count. The larger supercell wasn't repeated, so our DFT code's energies are the first one's, with the changes that VASP found in the larger.", "The repeat doesn't remove any doubt that the notes give."], "run_times": {"this_calculation": ["Our DFT code, HSE06 single point, 7 runs (1 k-point): from 35 s (49 atoms, charged cell) to 94 s (49 atoms, spin-polarised, charged cell) on 16 vCPUs (AMD EPYC), summing to 6.3 min.", "pydefect, finite-size charge corrections, 5 runs: 2 s each on 4 vCPUs (AMD EPYC), summing to 10 s.", "Our DFT code, r²SCAN+rVV10 single point with band energies (4 atoms, 245 k-points, bands at 26 k-points): 8 s on 4 vCPUs (AMD EPYC).", "Together these used 1.7 vCPU-hours."]}}], "notes_on_the_results": {"notes": ["VASP then relaxed the perfect cell and eight of the defect's structures in HSE06, on the same lattice but without dispersion forces. The perfect cell's atoms moved by up to 0.01 Å, which gained 0.01 eV, and the defect's structures were given the same moves beforehand. The valence-band top is the perfect cell's highest level, moved by r²SCAN's step from its k-point to the true top. The gap of 1.38 eV is HSE06's by our DFT code on r²SCAN's structure, plus the 0.05 eV by which relaxing widened it at the cell's k-point. These values leave out spin–orbit coupling, which narrows the ground state's gap by 0.17 eV.", "With r²SCAN+rVV10, VASP also relaxed the states that are stable or nearly so in a larger supercell, of 96 atoms whose images lie 14.5 Å apart, and corrected them likewise. That changed their energies by +0.11 eV at +3, +0.19 eV at +2, +0.10 eV at +1, −0.01 eV at 0 and +0.10 eV at −1. HSE06 wasn't run in that cell, and its energies at those charges are given the same changes. A still larger cell might move a level by up to as much again, either way.", "As the Fermi level rises through the gap, the defect's charge goes from +3 to +1, then 0, then −1. (+3/+1) lies 0.27 eV above the valence-band top and 1.11 eV below the conduction-band bottom. It takes more than one electron at once, but there the charge +2 lies 0.04 eV higher, so near that a negative U isn't shown. (+1/0) lies 0.71 eV above the valence-band top and 0.67 eV below the conduction-band bottom. (0/−1) lies 1.09 eV above the valence-band top and 0.29 eV below the conduction-band bottom.", "Counting from the valence-band top, the study from r²SCAN+rVV10's energies, in HSE06's gap of 1.33 eV on r²SCAN's structure, has (+3/+2) at 0.23 eV; (+2/+1) at 0.29 eV; (+1/0) at 0.53 eV; (0/−1) at 1.06 eV.", "At a charge of −1, it has 3 Al at 2.52 to 2.82 Å and 1 As at 2.62 Å, and one As atom has moved 1.4 Å away from it. At a charge of 0, with one unpaired electron and 46% of the atoms' spin on one Sb, it has 1 As at 2.51 Å and 3 Al at 2.57 to 2.99 Å, and one As atom has moved 1.6 Å away from it. At a charge of +1, it has 1 As at 2.58 Å and 3 Al at 2.61 to 2.66 Å, and one As atom has moved 2.3 Å away from it. At a charge of +3, it has 4 Al at 2.70 to 2.79 Å and 1 As at 2.77 Å, and one As atom has moved 2.8 Å away from it.", "The defect's own relaxation in HSE06 gained 0.02 eV at +3, 0.01 eV at +2, 0.02 eV at +1, 0.02 eV at 0, 0.01 eV at −1, 0.02 eV at −2 and 0.05 eV at −3.", "At a charge of 0 the defect can capture a hole from the valence-band top, which frees 0.71 eV. The atoms then rearrange, by 26.0 amu^½ Å in mass-weighted distance, and give 0.49 eV to phonons, so the emission peaks at 0.22 eV. Of that relaxation, 0.06 eV is the correction for the cell's size, mostly for the ions' polarisation beyond it. The motion and its forces are only those within the cell. An atom moves by 1.5 Å or more, so that distance is too long if a like site lies nearer. By the forces that set off that motion, the phonons' mean energy is 14 meV, and so the Huang–Rhys factor is 34. That makes the band 0.20 eV wide at half its height in the cold, and 0.38 eV at 300 K. The two states' parabolas cross 0.02 eV up, which is the classical barrier to capture without light. Any error in HSE06's gap passes into these energies. One pair of parabolas doesn't describe so long a move, so the phonons' energy, the Huang–Rhys factor and the barrier can't be trusted. By these energies so much of what the capture frees goes to phonons that it would hardly give light, so its peak and width are only for information. In our one test, HSE06 put the emission of C in GaN 0.6 eV too low.", "That near the valence-band top, and at so high a charge, (+3/+1) may not lie in the gap at all, given the error of the correction for the cell's size.", "Each charge's spin was chosen in PBEsol, at a k-point that splits degenerate levels, so a higher one may be the true one. Only its likeliest places were calculated, so a lower one may have been missed. At a charge of +1 and +3 it has pushed one As so far that it may have taken that atom's site, and left that atom as the interstitial. The two may then cost less apart. Only the nearest neighbours are listed, so longer bonds may be left out."]}, "run_times": {"this_property": ["Our DFT code, r²SCAN single point, 2 runs (4 atoms): 5 s (96 k-points) and 9 s (392 k-points) on 4 vCPUs (AMD EPYC).", "Our DFT code, r²SCAN single point with band energies, 3 runs (4 atoms): from 5 s (96 k-points, bands at 78 k-points) to 5 s (245 k-points, bands at 4 k-points) on 4 vCPUs (AMD EPYC), summing to 15 s.", "Our DFT code, HSE06 single point with band energies (4 atoms, 245 k-points, bands at 4 k-points): 29 s on 16 vCPUs (AMD EPYC).", "Our DFT code, r²SCAN DFPT Γ-point phonons, permittivity and Born charges with their ground state (4 atoms, 216 k-points, 1,000-point k-mesh for the density and further k-points of its own for the field's response): 54 s on 4 vCPUs (AMD EPYC).", "pydefect, finite-size charge corrections, 69 runs: 2 to 3 s each on 4 vCPUs, summing to 2.4 min.", "Its runs, timed or not, include those on the perfect crystal, and the semilocal search for the defect's structures."]}}